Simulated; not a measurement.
{"formula": "Cu2CdGeSe3S", "space_group": "Cm", "property": "Seebeck coefficient against doping and temperature", "of": {"carriers": "electrons"}, "method": {"name": "Boltzmann equation at a constant relaxation time, on r²SCAN's bands with spin–orbit coupling", "program": "The DFT code and BoltzTraP2 26.3.1", "known_error": "In our tests on 18 doped crystals with gaps under 1 eV in r²SCAN, it missed 76 measured coefficients by 24 μV/K in the median, and nine in ten by under 100."}, "notes": ["BoltzTraP2 interpolated the bands from 519 k-points that symmetry leaves distinct, and misses further points near the edges by about 3 meV.", "The undoped values hang on the gap, and the coefficient above all on the assumption that electrons and holes have the same relaxation time. At 300 K they hold only for a perfect crystal, since a real one's defects can outnumber so few carriers.", "Each mass is that of one parabolic band with as many electrons and the same conductivity or Seebeck coefficient. Those are of the electrons alone, and count the undoped crystal's own among them.", "The values without an axis are for grains of all orientations side by side. In so low a symmetry the axes are the conductivity's principal ones, which are found anew at each doping and temperature.", "While one sign of carrier conducts, the coefficient depends on how the relaxation time changes with energy, and not on its length. The second set of values has scattering in proportion to the density of states, which in doped crystals missed measurements by more, nearly always falling short, and sometimes had the wrong sign.", "Doping only moves the Fermi level in the static crystal's bands, which is crude at 10²¹ per cm³. Phonon drag and polarons are left out, and whether the crystal can be so doped or so heated isn't calculated.", "The remaining notes are on the crystal's structure and ground state.", "r²SCAN puts Cu's and Ag's filled d levels too high, so such a compound's gap is typically 0.6 to 1.1 eV too narrow, and can close."], "caution": "Some of these results are doubtful; see the notes after them.", "structure": {"cell": {"a": 8.054, "b": 8.074, "c": 6.76, "beta": 126.05}, "sites": [["Cu", "4b", 0, 0.2356, 0], ["Cd", "2a", 0.4869, 0, 0.4781], ["Ge", "2a", 0.9993, 0, 0.4831], ["Se", "2a", 0.6307, 0, 0.2102], ["Se", "4b", 0.1311, 0.2315, 0.757], ["S", "2a", 0.0929, 0, 0.2239]], "relaxed_in": "r²SCAN", "starting_structure": "a calculated one from the Open Quantum Materials Database"}, "values": {"net_doping_per_cm3": [1e+18, 1e+19, 1e+20, 1e+21], "seebeck_coefficient_microvolt_per_K": {"300 K": [-170, -60, -40, null], "600 K": [-199, -119, -78, null], "900 K": [-126, -154, -115, null]}, "seebeck_coefficient_with_scattering_by_density_of_states_microvolt_per_K": {"300 K": [-108, -14, 42, null], "600 K": [-159, -44, 37, null], "900 K": [-120, -73, 25, null]}, "seebeck_coefficient_by_axis_microvolt_per_K": {"best conducting": {"300 K": [-169, -60, -36, null], "600 K": [-198, -117, -69, null], "900 K": [-128, -151, -100, null]}, "second": {"300 K": [-170, -61, -44, null], "600 K": [-196, -120, -83, null], "900 K": [-122, -158, -123, null]}, "third": {"300 K": [-172, -61, -42, null], "600 K": [-203, -120, -83, null], "900 K": [-129, -155, -123, null]}}, "conductivity_over_relaxation_time_1e18_per_ohm_m_s": {"300 K": [0.31, 2.2, 11, null], "600 K": [0.39, 2.0, 10, null], "900 K": [1.1, 2.0, 9.3, null]}, "conductivity_over_relaxation_time_by_axis_1e18_per_ohm_m_s": {"best conducting": {"300 K": [0.36, 2.4, 11, null], "600 K": [0.44, 2.2, 11, null], "900 K": [1.2, 2.2, 9.7, null]}, "second": {"300 K": [0.29, 2.0, 10, null], "600 K": [0.36, 1.9, 9.9, null], "900 K": [1.1, 1.8, 9.2, null]}, "third": {"300 K": [0.29, 2.0, 10, null], "600 K": [0.36, 1.8, 9.8, null], "900 K": [1.1, 1.8, 9.1, null]}}, "undoped_seebeck_coefficient_microvolt_per_K": {"300 K": -366, "600 K": -171, "900 K": -116}, "undoped_seebeck_coefficient_with_scattering_by_density_of_states_microvolt_per_K": {"300 K": -436, "600 K": -197, "900 K": -126}, "undoped_seebeck_coefficient_by_axis_microvolt_per_K": {"best conducting": {"300 K": -330, "600 K": -167, "900 K": -117}, "second": {"300 K": -379, "600 K": -169, "900 K": -111}, "third": {"300 K": -399, "600 K": -179, "900 K": -118}}, "undoped_conductivity_over_relaxation_time_1e18_per_ohm_m_s": {"300 K": 0.0062, "600 K": 0.26, "900 K": 1.1}, "undoped_conductivity_over_relaxation_time_by_axis_1e18_per_ohm_m_s": {"best conducting": {"300 K": 0.0073, "600 K": 0.29, "900 K": 1.2}, "second": {"300 K": 0.0058, "600 K": 0.24, "900 K": 1.0}, "third": {"300 K": 0.0055, "600 K": 0.24, "900 K": 1.0}}, "undoped_carriers_of_each_sign_per_cm3": {"300 K": 1.6e+16, "600 K": 9e+17, "900 K": 5e+18}, "fermi_level_above_the_conduction_band_bottom_eV": {"300 K": [0.03, 0.17, 0.47, null], "600 K": [0.0, 0.15, 0.44, null], "900 K": [0.04, 0.12, 0.39, null]}, "conductivity_mass_in_electron_masses": {"300 K": [0.09, 0.13, 0.26, null], "600 K": [0.11, 0.14, 0.28, null], "900 K": [0.16, 0.17, 0.3, null]}, "seebeck_mass_in_electron_masses": {"300 K": [0.074, 0.095, 0.29, null], "600 K": [0.087, 0.1, 0.29, null], "900 K": [0.12, 0.13, 0.31, null]}, "highest_power_factor_over_relaxation_time_1e10_W_per_m_K2_s": {"300 K": 2.4, "600 K": 8.7, "900 K": 17}, "doping_at_that_power_factor_per_cm3": {"300 K": 1e+20, "600 K": 2e+20, "900 K": 2e+20}, "seebeck_coefficient_at_that_power_factor_microvolt_per_K": {"300 K": -43, "600 K": -78, "900 K": -105}, "with_a_coefficient_of_at_least_100_microvolt_per_K": {"highest_power_factor_over_relaxation_time_1e10_W_per_m_K2_s": {"300 K": 0.94, "600 K": 2.9}, "doping_at_that_power_factor_per_cm3": {"300 K": 2e+18, "600 K": 2e+19}, "seebeck_coefficient_at_that_power_factor_microvolt_per_K": {"300 K": -131, "600 K": -101}}, "gap_of_these_bands_eV": 0.28}, "ground_state": {"method": "r²SCAN", "program": "dft", "energy_above_hull_meV_per_atom": 9, "magnetic_order": "none"}, "notes_on_the_results": {"notes": ["The undoped crystal's own electrons and holes change the coefficient by 10 μV/K or more up to 10¹⁸ per cm³ at 600 K and up to 10¹⁹ at 900 K, and the second set's often at heavier doping and lower temperature too. Those values hang on the gap, and on giving electrons and holes the same relaxation time. r²SCAN usually makes a gap too narrow. HSE06 gives these bands a gap of 0.97 eV.", "The bands have a gap of 0.28 eV, against a gap of 0.30 eV without spin–orbit coupling.", "Within 0.3 eV of their bottom, the conduction bands have minima at Γ (one valley).", "A null Seebeck coefficient at one doping is where the Fermi level would lie over 0.5 eV beyond the gap, which wasn't calculated.", "The highest power factor is sought among the dopings of 10¹⁷ to 10²¹ per cm³ that give the coefficient the carriers' own sign, and leave the Fermi level within 0.5 eV of the gap. At 300, 600 and 900 K it is still rising at one of those limits. At 300 and 600 K its coefficient is under 100 μV/K in size, so the carriers' own conduction of heat would leave a poor thermoelectric."]}, "run_times": {"this_property": ["r²SCAN+SOC single point with band energies, 4 runs (8 atoms, 5×5×5 k-mesh): from 26 s (bands at 34 k-points) to 79 s (bands at 248 k-points) on 16 vCPUs (AMD EPYC), summing to 3.8 min.", "BoltzTraP2, band interpolation and Boltzmann transport (8 atoms, 10 bands, 519 irreducible k-points): 34 s on 4 vCPUs (AMD EPYC).", "BoltzTraP2, band interpolation and search for valleys (8 atoms, 10 bands, 519 irreducible k-points): 32 s on 4 vCPUs (AMD EPYC).", "Together these used 65 vCPU-minutes."]}}